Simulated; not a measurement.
{"formula": "Re2SbO6", "space_group": "C2/c", "property": "plasma frequency and Fermi velocity", "method": {"name": "r²SCAN", "program": "The DFT code and BoltzTraP2 26.3.1", "known_error": "In our tests on 28 metals, its plasma frequencies missed the measured ones by 13% in the median and were mostly too high, most of all in the magnets Fe and FeSn, at 1.7 and 2.6 times the measured."}, "notes": ["BoltzTraP2 interpolated the bands from 704 irreducible k-points. The sums over the Fermi surface are at 300 K, without spin–orbit coupling. The plasma frequency is Drude's, unscreened. All electrons are taken to have one mean free path λ, which isn't calculated. Correlations that make electrons heavier are left out."], "structure": {"cell": {"a": 16.066, "b": 4.941, "c": 5.485, "beta": 91.81}, "sites": [["Re", "8f", 0.1816, 0.2331, 0.3905], ["Sb", "4e", 0, 0.696, 0.25], ["O", "8f", 0.0693, 0.4114, 0.4254], ["O", "8f", 0.141, 0.0292, 0.1133], ["O", "8f", 0.2152, 0.4763, 0.6721]], "relaxed_in": "r²SCAN", "starting_structure": "a calculated one from the Materials Project"}, "values": {"plasma_frequency_eV": 2.49, "rms_fermi_velocity_1e5_m_per_s": 3.5, "resistivity_times_mean_free_path_1e-16_ohm_m2": 29.8, "lowest_plasma_frequency_eV": 0.64, "highest_plasma_frequency_eV": 3.05, "resistivity_times_mean_free_path_along_best_axis_1e-16_ohm_m2": 18.6, "resistivity_times_mean_free_path_along_worst_axis_1e-16_ohm_m2": 366}, "ground_state": {"method": "r²SCAN", "program": "dft", "energy_above_hull_meV_per_atom": 0, "magnetic_order": "none"}, "notes_on_the_results": {"notes": ["The plasma frequency is 3.05 eV along b, 2.97 along c and 0.64 normal to the bc plane, with a root mean square of 2.49. On their own k-mesh, these sums have 0.23 states per eV and atom at the Fermi level.", "The resistivity times λ is 18.6 × 10⁻¹⁶ Ω m² along b, 22.6 along c and 366 normal to the bc plane, with a harmonic mean of 29.8."]}, "run_times": {"this_property": ["r²SCAN single point with band energies, 5 runs (18 atoms, 216 k-points): from 14 s (bands at 112 k-points) to 29 s (bands at 704 k-points) on 16 vCPUs (AMD EPYC), summing to 1.8 min.", "BoltzTraP2, band interpolation and Boltzmann transport, 3 runs (18 atoms, 5 bands): from 2 s (112 irreducible k-points) to 3 s (704 irreducible k-points) on 4 vCPUs (AMD EPYC), summing to 7 s.", "Together these used 29 vCPU-minutes."]}}